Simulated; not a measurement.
{"formula": "Rh4Cu3Ge", "space_group": "I4/mmm", "property": "magnetic moments under pressure", "method": {"name": "r²SCAN, from cells of slightly less and more volume with the shape and atoms relaxed, at 0 K", "program": "dft", "known_error": "In our tests of r²SCAN on three strongly magnetic metals, the net moment's fall with pressure was within 12% of the measured one in two of them, but three times too small in YFe₂, and in 29 crystals whose d ln m/d ln V was 1 or more, another meta-GGA found no magnetic order in half, and typically differed by a factor of two in the rest."}, "caution": "The crystal's structure or ground state is in some doubt; see the notes after the results.", "structure": {"cell": {"a": 4.182, "c": 11.812}, "sites": [["Rh", "8g", 0, 0.5, 0.1224], ["Cu", "2a", 0, 0, 0], ["Cu", "4e", 0, 0, 0.2458], ["Ge", "2b", 0, 0, 0.5]], "relaxed_in": "r²SCAN", "starting_structure": "a calculated one from the Alexandria database"}, "values": {"log_moment_slope_with_log_volume": 2.7, "hydrostatic_bulk_modulus_GPa": 214}, "ground_state": {"method": "r²SCAN", "program": "dft", "energy_above_hull_meV_per_atom": 61, "magnetic_order": "ferromagnetic"}, "notes_on_the_results": {"notes": ["With 2% less and more volume (steps of 0.02 in ln V), and the shape and atoms relaxed, in the same magnetic order, the pressure changes by +4.50 and −4.05 GPa, which is a bulk modulus of 214 GPa. Each 1% of volume changes a by 0.31% and c by 0.38%.", "The integral of the spin density's size, which is 0.26 μB per atom, changes by −5.26% when squeezed and by +5.53% when stretched, so d ln m/d ln V is 2.70. The net moment changes by −0.083 and +0.086 μB per formula unit.", "The remaining notes are on the crystal's structure and ground state.", "DFT often gives a metal weak moments that the real one lacks, so this one's may not be real.", "The ground state leaves out spin–orbit coupling, which is strong on Rh, and can change or remove the moments, and with them the order and any gap."]}, "run_times": {"this_property": ["r²SCAN relaxation in a fixed cell, 5 runs (8 atoms, 864 k-points, spin-polarised): from 21 s (2 steps) to 28 s (4 steps) on 16 vCPUs (Intel Xeon), summing to 1.9 min."]}}